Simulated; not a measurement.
{"formula": "CuTi2S4", "space_group": "Fd-3m", "property": "orbital make-up of the electronic states", "method": {"name": "r²SCAN, with Löwdin's projections of the states", "program": "our DFT code", "known_error": "In our tests on 61 crystals, our DFT code and VASP agreed within 0.05 eV on a centre and 1 point on a share nine times in ten, but another choice of orbitals often changes a share by 10 to 60% of itself, and typically moves a centre by 0.1 eV, or by 0.3 for an early metal's d and 0.7 for a metal's p."}, "notes": ["Our DFT code projects the states on free atoms' orbitals, made orthogonal by Löwdin's method, and our own script averages over energy, so counts and shares are approximate.", "A shell's centre is the mean energy of the middle 80% of its filled states, over all its element's atoms, and its marks are the means around their 10% and 90% points. Its count includes its share of the bonds, so a formally empty shell has one too.", "Energies are from the Fermi level, and states are counted down to −12 eV, or −17 for Ti 3d and S 3p. A shell may have gaps between its marks, so its centre is a mean and needn't be a level. Weight in a distant band can pull a mark far out, and the centre too.", "Densities of states are of both spins, and are converged to about 5%, except beside narrow peaks and in dips. Those at the Fermi level are averaged over about 0.1 eV, so beside a steep edge they take in its tail.", "The rest of the states lies in shells that aren't named, such as most elements' outer s, or in no orbital, as between the atoms. Most metals' empty p shells aren't projected on, so their neighbours' counts and shares take in part of that weight.", "The remaining notes are on the crystal's structure and ground state.", "Without a U, r²SCAN can turn an insulating sulfide or selenide with moments into a metal, as r²SCAN did GaV₄S₈ in our tests, though most such metals had no gap in HSE06 either."], "caution": "The crystal's structure or ground state is in some doubt; see the notes after the results.", "structure": {"origin_choice": 2, "cell": {"a": 9.981}, "sites": [["Cu", "8a", 0.125, 0.125, 0.125], ["Ti", "16d", 0.5, 0.5, 0.5], ["S", "32e", 0.2547, 0.2547, 0.2547]], "relaxed_in": "r²SCAN", "starting_structure": "a measured one from the Crystallography Open Database"}, "values": {"filled_shells": {"Cu 3d": {"electrons_per_atom": 9.6, "centre_eV": -2.71, "lower_mark_eV": -4.7, "upper_mark_eV": -1.5}, "Ti 3d": {"electrons_per_atom": 2.7, "centre_eV": -3.37, "lower_mark_eV": null, "upper_mark_eV": -0.4}, "S 3p": {"electrons_per_atom": 4.7, "centre_eV": -4.13, "lower_mark_eV": -5.9, "upper_mark_eV": -1.9}}, "states_at_the_fermi_level_per_eV_per_atom": 0.46, "mean_states_per_eV_per_atom_in_ranges_from_the_fermi_level": {"−1.5 to 0 eV": 0.27, "−0.3 to 0 eV": 0.37, "0 to 0.3 eV": 0.52, "0 to 1.5 eV": 0.91}, "shares_at_the_fermi_level_percent": {"Ti 3d": 80, "S 3p": 11, "Cu 3d": 2, "the rest": 6}, "states_at_the_fermi_level_per_eV_per_atom_of_its_element": {"Cu 3d": 0.071, "Ti 3d": 1.29, "S 3p": 0.09}}, "ground_state": {"method": "r²SCAN", "program": "our DFT code", "energy_above_hull_meV_per_atom": 0, "magnetic_order": "ferromagnetic"}, "notes_on_the_results": {"notes": ["Part of Ti 3d lies far down, among the s bands, which pull its lower mark down to −8.2 eV, so that isn't given as a value.", "Within 1.5 eV of the Fermi level the density of states, per eV and atom and averaged over about 0.1 eV, is highest (1.45) at +1.10 eV. Within 1.5 eV of the Fermi level it is lowest (0.058) at −0.60 eV.", "The remaining notes are on the crystal's structure and ground state.", "Only estimates put some other structures of this formula higher, so one may still be lower. They rest partly on a stored DFT result in our DFT code's r²SCAN+rVV10, shifted by a fit to the scale of our DFT code's r²SCAN, and partly on a structure that a learned potential relaxed, and DFT didn't.", "DFT often gives a metal weak moments that the real one lacks, so this one's may not be real."]}, "run_times": {"this_property": ["Our DFT code, r²SCAN single point with density of states, 2 runs (14 atoms, 12×12×12 k-mesh for the density of states, spin-polarised): 13 s (6×6×6 k-mesh) and 61 s (10×10×10 k-mesh) on 16 vCPUs."]}}